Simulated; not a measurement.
{"formula": "OsSbSe", "space_group": "P2_1/c", "property": "point defect", "of": {"defect": "Se vacancy"}, "method": {"name": "DD-RSH-CAM supercell at one k-point, with the atoms held where r²SCAN left them after a search in PBEsol, and corrected for its size", "program": "VASP 6.6.1, with our DFT code for the band gap and the permittivities, and pydefect 0.10.1 for the correction", "known_error": "Seven anion vacancies' levels were 0.2 eV from measured ones on average."}, "notes": ["Charges from +2 to −4 were calculated, in a supercell of 48 atoms whose images lie 9.5 Å apart. There, at one mean-value k-point, away from Γ, VASP relaxed 17 defect structures with PBEsol, and then, with r²SCAN, the best at each charge that the defect held. A relaxation stops, often at its first step in the second functional, once it is predicted to gain under 4 meV more in the first or 8 meV in the second, and that gain is counted. One that runs out of steps may have up to 50 meV left. The size correction (after Kumagai and Oba) uses a static permittivity of 24 to 26 by axis.", "Each charge's spin was chosen at a k-point that splits degenerate levels, and in PBEsol unless another came close there, so a higher one may be the true one.", "The remaining notes are on the crystal's structure and ground state.", "The gap in r²SCAN is typically 20 to 30% too narrow, by our tests.", "With spin–orbit coupling a gap in r²SCAN is usually too narrow, so it needn't be nearer the real one than the gap without."], "caution": "Some of these results are doubtful; see the notes after them.", "values": {"host_band_gap_eV": 1.62, "stable_charges": [1, 0, -1, -2], "further_charges_may_be_stable": true, "transition_levels": [{"charges": "+1/0", "above_valence_band_eV": 0.54, "below_conduction_band_eV": 1.08}, {"charges": "0/-1", "above_valence_band_eV": 0.59, "below_conduction_band_eV": 1.03}, {"charges": "-1/-2", "above_valence_band_eV": 0.78, "below_conduction_band_eV": 0.85}]}, "structure": {"cell": {"a": 6.414, "b": 6.338, "c": 6.454, "beta": 112.8}, "sites": [["Os", "4e", 0.2131, 0.0053, 0.2001], ["Sb", "4e", 0.3553, 0.635, 0.121], ["Se", "4e", 0.1502, 0.1331, 0.8175]], "relaxed_in": "r²SCAN", "starting_structure": "a calculated one from the Materials Project"}, "ground_state": {"method": "r²SCAN", "program": "our DFT code", "energy_above_hull_meV_per_atom": 0, "magnetic_order": "none"}, "notes_on_the_results": {"notes": ["VASP then ran DD-RSH-CAM on seven of the defect's structures and on the perfect cell, with the atoms held. Those are the states that were stable in r²SCAN or might become so, and the hybrid hasn't tested any other charge. The valence-band top is the perfect cell's highest level, moved by r²SCAN's step from its k-point to the true top, and the gap of 1.6 eV is DD-RSH-CAM's by our DFT code. These values leave out spin–orbit coupling, which narrows the ground state's gap by 0.12 eV. DD-RSH-CAM's share of exact exchange falls from 100% at short range to 6% at long range, which is the inverse of the crystal's electronic permittivity, and is half way between at 0.3 Å. Where a band edge is made of d levels whose shell isn't full, DD-RSH-CAM's gap can be far too wide: by 1 to 3 eV in the monoxides from MnO to NiO (Liu et al., 2020, J. Phys.: Condens. Matter 32, 015502). In our tests it is 0.7 eV too wide in TiO₂, whose shell is empty, and in LiCoO₂, whose cobalt has no moment, it is 6.5 eV where HSE06 gives 4.2.", "A carrier is widely spread in the hybrid. In so small a cell its exchange with itself and the size correction then make its level too deep, so that isn't settled.", "A charge of −3 isn't counted, since its last carriers are probably the band's own, which only so small a cell holds near the defect.", "As the Fermi level rises through the gap, the defect's charge seems to go from +1 to 0, then −1, then −2, then −3. (+1/0) lies 0.54 eV above the valence-band top and 1.08 eV below the conduction-band bottom. (0/−1) lies 0.59 eV above the valence-band top and 1.03 eV below the conduction-band bottom. (−1/−2) lies 0.78 eV above the valence-band top and 0.85 eV below the conduction-band bottom. (−2/−3) isn't settled, and came out 1.54 eV above the valence-band top and 0.08 eV below the conduction-band bottom.", "Counting from the valence-band top, the study from r²SCAN's energies, in HSE06's gap of 1.8 eV, has (+2/0) at 0.31 eV; (0/−1) at 0.68 eV; (−1/−2) at 0.97 eV. That puts (+2/0) 1.48 eV, (0/−1) 1.11 eV and (−1/−2) 0.82 eV below HSE06's conduction-band bottom. Not all of that study's levels are settled.", "At a charge of 0, with two unpaired electrons and 59% of the atoms' spin on two Os, its 3 nearest Os (at first 2.45 to 2.50 Å away) move about 0.1 Å outwards, and its nearest Sb (at first 2.74 Å away) moves by under 0.05 Å on average. At a charge of −1, with one unpaired electron and 77% of the atoms' spin on two Os, its 3 nearest Os (at first 2.45 to 2.50 Å away) move about 0.1 Å outwards, and its nearest Sb (at first 2.74 Å away) moves about 0.35 Å inwards. At a charge of +1, with one unpaired electron and 75% of the atoms' spin on two Os, its 3 nearest Os (at first 2.45 to 2.50 Å away) move about 0.1 Å outwards, and its nearest Sb (at first 2.74 Å away) moves about 0.15 Å outwards. At a charge of −2, its 3 nearest Os (at first 2.45 to 2.50 Å away) move about 0.15 Å outwards, and its nearest Sb (at first 2.74 Å away) moves about 0.4 Å inwards. At a charge of −3, with one unpaired electron, its 3 nearest Os (at first 2.45 to 2.50 Å away) move about 0.1 Å outwards, and its nearest Sb (at first 2.74 Å away) moves about 0.45 Å inwards.", "At a charge of −3 a carrier has a wide orbital, which in so small a cell gains up to 0.12 eV too much by exchange with itself, so it may be bound that much less.", "This method has missed carriers that trap themselves on low-spin Co in its oxides, so it may miss one on Os here, and a level near a band edge may in truth be deeper. That near the conduction-band bottom, and at so high a charge, (−2/−3) may not lie in the gap at all, given the error of the correction for the cell's size.", "In r²SCAN another spin lay about as low at a charge of 0. The hybrid wasn't run with that spin, so such a charge may be more stable than it seems here.", "The charges 0 and −1 are stable by 0.10 eV at most, which is within this method's error, so they may not all be stable."]}, "run_times": {"this_property": ["Our DFT code, r²SCAN DFPT permittivity and Born charges with their ground state (12 atoms, 96 k-points, further k-points of its own for the field's response): 62 s on 16 vCPUs (AMD EPYC).", "Our DFT code, RPA@r²SCAN dielectric matrix at one q-point with its ground state (12 atoms, 4 k-points, 1,009 empty bands, 150 eV screening cutoff): 23 s on 16 vCPUs (AMD EPYC).", "Our DFT code, DD-RSH-CAM single point (12 atoms, 72 k-points): 3.2 min on 16 vCPUs (Intel Xeon).", "Our DFT code, DD-RSH-CAM's screened stand-in single point with band energies (12 atoms, 72 k-points, bands at 7 k-points): 7.2 min on 16 vCPUs (Intel Xeon).", "Our DFT code, r²SCAN single point (12 atoms, 40 k-points): 10 s on 4 vCPUs (Intel Xeon).", "Our DFT code, HSE06 single point with band energies (12 atoms, 72 k-points, bands at 7 k-points): 4.8 min on 16 vCPUs (Intel Xeon).", "Our DFT code, r²SCAN single point with band energies (12 atoms, 80 k-points, bands at 4 k-points): 17 s on 4 vCPUs (Intel Xeon).", "Our DFT code, r²SCAN DFPT Γ-point phonons, permittivity and Born charges with their ground state (12 atoms, 96 k-points, further k-points of its own for the field's response): 1.8 min on 16 vCPUs (Intel Xeon).", "pydefect, finite-size charge corrections, 27 runs: 2 to 3 s each on 4 vCPUs (AMD EPYC), summing to 57 s.", "Its runs, timed or not, include those on the perfect crystal, and the semilocal search for the defect's structures."]}}